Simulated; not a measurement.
{"formula": "KCr4O8", "space_group": "I4/m", "property": "magnetocrystalline anisotropy and orbital moments", "method": {"name": "r²SCAN with spin–orbit coupling, by second variation with a local stand-in for r²SCAN's exchange–correlation kernel in the spins' response", "program": "dft", "known_error": "On 20 ferromagnetic metals in our tests, given their measured structures and orders, it had the measured easy direction for 15 and the anisotropy constant within a factor of two for 10, but another order can reverse its sign."}, "notes": ["The finest k-mesh has 2,560 points, with 86 empty bands and a smearing of 0.1 eV.", "An element's sites are numbered as they come in the structure.", "The remaining notes are on the crystal's structure and ground state.", "r²SCAN+U can choose the wrong magnetic order, or give one to a crystal that really has none."], "caution": "The crystal's structure or ground state is in some doubt; see the notes after the results.", "values": {"anisotropy_constant_MJ_per_m3": null}, "structure": {"cell": {"a": 9.766, "c": 2.945}, "sites": [["K", "2a", 0, 0, 0], ["Cr", "8h", 0.1524, 0.3361, 0], ["O", "8h", 0.0396, 0.6626, 0], ["O", "8h", 0.2975, 0.6542, 0]], "relaxed_in": "r²SCAN+U (U = 1 eV on Cr)", "starting_structure": "a calculated one from the Materials Project"}, "ground_state": {"method": "r²SCAN+U", "program": "dft", "energy_above_hull_meV_per_atom": 8, "magnetic_order": "ferromagnetic"}, "notes_on_the_results": {"notes": ["None of the figures below is given as a value, since it is an oxide or a halide that comes out as a metal, which is often false and then spoils the anisotropy.", "Spin–orbit coupling is added to the collinear state by second variation. In r²SCAN the spin moments within atomic spheres are Cr 1.94, O1 −0.13 μB. This calculation leaves out the U, so its moments and gap differ from the ground state's. The net spin moment gives μ₀M = 0.75 T.", "The easy axis comes out as c. Spins at right angles to it, along a, cost 0.0340 meV per magnetic atom more, so K = 0.155 MJ/m³, to within about 0.011 from the k-points and their smearing.", "Orbital moments within atomic spheres, in second variation, with the spins along c and then along a, and positive where parallel to the atom's spin: Cr −0.030 and −0.029 μB.", "The remaining notes are on the crystal's structure and ground state.", "The crystal comes out as a metal with its U, which suits insulators: a U favours moments, and an order of charges or orbitals that would open a gap can be missed."]}, "run_times": {"this_property": ["r²SCAN single point with force-theorem magnetic anisotropy, 2 runs (13 atoms, 320 k-points, spin-polarised): 32 s and 97 s (2,560-point k-mesh for the non-self-consistent bands) on 16 vCPUs (AMD EPYC).", "pymatgen, Ewald sums of magnetic dipoles: 1 s on 4 vCPUs (Intel Xeon).", "Together these used 34 vCPU-minutes."]}}